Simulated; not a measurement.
{"formula": "SrIn2As2", "space_group": "P6_3/mmc", "property": "the elastic constants, and the bulk, shear and Young's moduli", "method": {"name": "small strains, starting from the crystal as relaxed in SCAN", "program": "VASP 6.6.1", "run_in": "SCAN", "as_run": ["VASP strained the relaxed crystal, in SCAN."], "in_general": "The cell is strained slightly along each independent direction, its atoms are relaxed, and the elastic constants are read from the stresses, in the ground state's own method and magnetic order. The moduli are Hill's means for a dense polycrystal at 0 K. They say how a perfect crystal gives at first, and nothing of when it yields or breaks. Our DFT code, VASP or ABINIT gives the forces and stresses, and our own scripts fit the constants to them. Outside our DFT code they also relax the atoms, and they correct VASP's stress for its cutoff."}, "notes": ["VASP strained the relaxed crystal, in SCAN."], "structure": {"cell": {"a": 4.247, "c": 18.081}, "sites": [["Sr", "2a", 0, 0, 0], ["In", "4f", "1/3", "2/3", 0.1734], ["As", "4f", "1/3", "2/3", 0.6088]], "relaxed_in": "SCAN", "starting_structure": "a calculated one from the Materials Project"}, "values": {"bulk_modulus_in_GPa": 51, "shear_modulus_in_GPa": 32, "Young's_modulus_in_GPa": 80}, "notes_on_the_results": {"notes": ["Elastic constants in GPa (atoms relaxed under strains of about 1%, x along a and y in the plane of a and b): C₁₁ = 95.7, C₁₂ = 29.3, C₁₃ = 28.4, C₃₃ = 98.7, C₄₄ = 29.8.", "A polycrystal, by Hill's mean: bulk modulus 51.4 GPa, shear modulus 32.1 GPa, Young's modulus 79.7 GPa, Poisson's ratio 0.24."]}, "run_times": {"this_calculation": ["The learned potential PET-OMat, finite-difference Hessian to precondition DFT's relaxation, 5 runs (10 atoms): 9 to 15 s each on 4 vCPUs (AMD EPYC), summing to 66 s.", "VASP, SCAN relaxation in a fixed cell for the elastic constants, 3 runs (10 atoms, 784 k-points, 3 steps): 21 to 22 min each on 16 vCPUs (AMD EPYC), summing to 63 min.", "VASP, SCAN relaxation in a fixed cell for the elastic constants, 2 runs (10 atoms, 784 k-points): 52 min (6 steps) and 68 min (4 steps) on 32 vCPUs (AMD EPYC).", "VASP, SCAN single point for the elastic constants (10 atoms, 784 k-points): 11 min on 16 vCPUs (AMD EPYC).", "Together these used 84 vCPU-hours."]}}